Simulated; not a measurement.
{"formula": "SrCu7Zn5", "space_group": "Imm2", "property": "optical response and colour of a metal", "method": {"name": "r²SCAN", "program": "dft", "known_error": "In our tests on 21 metals, its reflectance near 633 nm missed the measured one by 4 percentage points in the median, but by 19 to 28 in copper, TiN and AuAl₂, and in an earlier test by 38 in VN."}, "notes": ["The spectrum is that of independent particles, without local fields or spin–orbit coupling. The free electrons' damping isn't calculated, but taken as 0.1 eV. The transitions between bands are smeared by 0.1 eV, and their lifetimes, which would smooth peaks and dips, are left out.", "A reflectance is a flat surface's at normal incidence, and the colour is that of its mirror reflection in daylight. They and ε are means over polarisations. The film is free-standing and has that mean ε, and the sunlight is AM1.5G. The sphere is far smaller than the wavelength, and a value for a range is a mean over photon energy.", "r²SCAN puts the filled d bands of Cu too high, so any transitions from them begin too low, in a true metal by some tenths of an eV.", "The lowest plasmon is taken as the first energy at which ε₁ rises through zero with an ε₂ under 2, or under 5 if that zero is sharp. The strongest peak of energy loss can lie far higher. Over 8 eV ε₁ often grazes zero, so the plasmon can be many eV wide, and another zero could have counted. Its energy hasn't been tested against measurement."], "structure": {"cell": {"a": 4.865, "b": 8.803, "c": 8.758}, "sites": [["Sr", "2a", 0, 0, 0], ["Cu", "2a", 0, 0, 0.3611], ["Cu", "2a", 0, 0, 0.644], ["Cu", "2b", 0, 0.5, 0.2584], ["Cu", "4d", 0, 0.2538, 0.5047], ["Cu", "4d", 0, 0.358, 0.0057], ["Zn", "2b", 0, 0.5, 0.7472], ["Zn", "8e", 0.2489, 0.2532, 0.2547]], "relaxed_in": "r²SCAN", "starting_structure": "a guess, made by putting other elements into a known structure and scaling its cell"}, "values": {"unscreened_plasma_energy_of_free_electrons_eV": 5.66, "least_unscreened_plasma_energy_over_polarisations_eV": 5.31, "polarisation_of_plasmon_and_onset": "along b", "lowest_plasmon_eV": 11.87, "interband_onset_eV": null, "reflectance_percent": {"450 nm": 61, "550 nm": 74, "633 nm": 79, "650 nm": 79}, "permittivity_at_633_nm": {"ε1": -18, "ε2": 12}, "interband_ε2": {"0.5 eV": 108, "0.75 eV": 58, "1 eV": 50, "1.25 eV": 41, "1.5 eV": 25, "2 eV": 11, "3 eV": 7.7, "5 eV": 4.9}, "plasmonic_quality_−ε1/ε2_at_633_nm": 1.5, "colour_CIELAB": {"L*": 89, "a*": 1, "b*": 10, "C*": 10}, "sunlight_absorbed_by_an_opaque_piece_percent": 24, "daylight_through_a_10_nm_film_percent": 33, "width_of_hyperbolic_range_eV": 0.0, "absorption_of_a_small_sphere_in_water_um2_per_um3": {"400 to 700 nm": 21, "700 to 1350 nm": 2.4}, "mean_interband_ε2_from_800_to_2500_nm": 52}, "ground_state": {"method": "r²SCAN", "program": "dft", "energy_above_hull_meV_per_atom": 71, "magnetic_order": "none"}, "notes_on_the_results": {"notes": ["The free electrons' plasma energy is 5.66 eV (5.3 along a, 6.0 along b and 5.7 along c). The plasmon is given for light polarised along b, where the crystal conducts best. With the transitions between bands, the lowest plasmon lies at 11.87 eV, where that polarisation's ε₁ rises through zero and ε₂, with the free electrons' part, is 1.2.", "For light polarised along b, the ε₂ of the transitions between bands is already over 1 at 0.3 eV, the lowest energy that is looked at, so no onset is given. A clear window, in which it stays under 1 just above the plasmon, is looked for only where the plasmon lies under 5 eV.", "At 633 nm, depending on the polarisation, it reflects 77% along a, 81% along b and 78% along c, a contrast of 4 points.", "The absorption of a small sphere of it in water has no strong, clear peak between 0.5 and 5 eV, but rises to 105 μm² per μm³ by 5 eV. The sphere's plasmon needs ε₁ near −3.5 and a small ε₂."]}, "run_times": {"this_property": ["r²SCAN single point with independent-particle optics (13 atoms, 320 k-points, 80-point k-mesh for the optics, 166 bands, k·p interpolation between the k-points): 4.0 min on 4 vCPUs (Intel Xeon)."]}}